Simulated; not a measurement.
{"formula": "Ca9Mn2N8", "space_group": "Cm", "property": "magnetocrystalline anisotropy and orbital moments", "method": {"name": "r²SCAN with spin–orbit coupling, by second variation with a local stand-in for r²SCAN's exchange–correlation kernel in the spins' response", "program": "dft", "known_error": "On insulators with first-row d³ or high-spin d⁵ ions in our tests, it missed the measured anisotropy by up to 0.35 meV per magnetic atom."}, "notes": ["These values belong to the calculated collinear order, which may well not be the real one, and another order would have others.", "The finest k-mesh has 1,080 points, with 177 empty bands and a smearing of 0.1 eV.", "The remaining notes are on the crystal's structure and ground state.", "r²SCAN can choose the wrong magnetic order, or give one to a crystal that really has none."], "caution": "Some of these results are doubtful; see the notes after them.", "values": {"anisotropy_constant_MJ_per_m3": null}, "structure": {"cell": {"a": 17.818, "b": 4.921, "c": 7.843, "beta": 110.73}, "sites": [["Ca", "2a", 0, 0, 0], ["Ca", "2a", 0.0532, 0, 0.4375], ["Ca", "2a", 0.141, 0, 0.8742], ["Ca", "2a", 0.2818, 0, 0.6526], ["Ca", "2a", 0.4266, 0, 0.2174], ["Ca", "2a", 0.4965, 0, 0.6744], ["Ca", "2a", 0.6582, 0, 0.2593], ["Ca", "2a", 0.7978, 0, 0.002], ["Ca", "2a", 0.87, 0, 0.47], ["Mn", "2a", 0.2615, 0, 0.2329], ["Mn", "2a", 0.6601, 0, 0.6405], ["N", "2a", 0.1557, 0, 0.1989], ["N", "2a", 0.2835, 0, 0.0332], ["N", "2a", 0.3477, 0, 0.4405], ["N", "2a", 0.5732, 0, 0.4446], ["N", "2a", 0.6472, 0, 0.8379], ["N", "2a", 0.7521, 0, 0.616], ["N", "2a", 0.9319, 0, 0.1993], ["N", "2a", 0.9993, 0, 0.6981]], "relaxed_in": "r²SCAN", "starting_structure": "a calculated one from the Materials Project"}, "ground_state": {"method": "r²SCAN", "program": "dft", "energy_above_hull_meV_per_atom": 84, "magnetic_order": "ferrimagnetic"}, "notes_on_the_results": {"notes": ["None of the figures below is given as a value, since r²SCAN loses the gap that the crystal has in its ground state.", "Spin–orbit coupling is added to the collinear state by second variation. In r²SCAN the spin moments within atomic spheres are Mn1 1.56, Mn2 −0.78, N5 0.08, N4 −0.08 μB.", "The easiest direction comes out as [201]. Spins along [0.06 0 1] cost 0.0097 meV per magnetic atom more, and along b, the hardest, 0.0635. The barrier between the first two is K = 0.0096 MJ/m³, to within about 0.0036 from the k-points and their smearing.", "Orbital moments within atomic spheres, in second variation, with the spins along [201] and then along [0.06 0 1], and positive where parallel to the atom's spin: Mn1 −0.003 and −0.001; Mn2 −0.004 and 0.004; N1 0.002 and −0.002 μB.", "In the calculated order, spins are opposed in all of the Mn1–Mn2 pairs at 4.86 Å and in none of the Mn1–Mn1 pairs at 4.92 Å. An element's sites are numbered as they come in the structure. The real crystal's pattern can be another.", "The remaining notes are on the crystal's structure and ground state.", "The crystal's relaxation moved far from the starting structure.", "The crystal's relaxation began in space group C2/m with 19 atoms in the primitive cell, and didn't keep that symmetry.", "Against the structure on which the magnetic orders were first compared, the lowest one's relaxation strains the crystal by up to 1.2% and shifts atoms by up to 0.62 Å.", "Calculated moments can open a gap as narrow as this crystal's in one that is really a metal, as r²SCAN's do in TaSe₂, though a real gap may also be wider."]}, "run_times": {"this_property": ["r²SCAN single point with force-theorem magnetic anisotropy, 3 runs (19 atoms, spin-polarised): from 81 s (48 k-points) to 11 min (135 k-points, 1,080-point k-mesh for the non-self-consistent bands) on 16 vCPUs (AMD EPYC), summing to 15 min.", "pymatgen, Ewald sums of magnetic dipoles: 1 s on 4 vCPUs (AMD EPYC).", "Together these used 4.0 vCPU-hours."]}}